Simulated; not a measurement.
{"formula": "Hf4NbC5", "space_group": "R-3m", "property": "surface energy and work function", "of": {"face": "(1 0 -1 1)", "termination": "half a plane of C, with Hf at 0.28 Å, C at 0.56 Å, Hf at 0.84 Å, C at 1.13 Å and Nb at 1.41 Å beneath it as cut"}, "method": {"name": "r²SCAN on a slab", "program": "dft", "known_error": "In our r²SCAN tests, work functions were 0.2 eV too low on average and up to 0.7 (37 faces of 16 crystals), and five elements' mean surface energies within 21% of measurement; compounds' are untested."}, "notes": ["The surface stress is rough: in our test on one face of a metal, it went from 0.8 to 1.9 N/m with the mesh and the thickness.", "The cut leaves half of one plane on each side, and a face that ends in a whole plane can have very different values.", "The cut breaks 29.9 Hf–Hf (3.26 to 3.28 Å), 25.3 Hf–C (2.30 to 2.32 Å), 4.6 Hf–Nb (3.23 Å), 4.6 Nb–C (2.27 Å) and 4.6 Nb–Nb (3.26 Å) bonds per nm², for the two new faces together.", "The slab is bare and stoichiometric. A learned potential (PET-OMat) chose its cut and starting positions, from which r²SCAN relaxed it. A reconstruction may have been missed, and no other thickness was tried.", "The values leave out spin–orbit coupling.", "The remaining notes are on the crystal's structure and ground state.", "Another structure of this formula, one from Alexandria in space group I4/m, lies 5 meV per atom below the crystal."], "structure": {"cell": {"a": 3.256, "c": 39.907}, "sites": [["Hf", "6c", 0, 0, 0.2003], ["Hf", "6c", 0, 0, 0.3992], ["Nb", "3a", 0, 0, 0], ["C", "3b", 0, 0, 0.5], ["C", "6c", 0, 0, 0.0992], ["C", "6c", 0, 0, 0.3015]], "relaxed_in": "r²SCAN", "starting_structure": "a calculated one, made by putting other elements into a structure from the Materials Project or the Crystallography Open Database and relaxing it with the learned potential PET-OMat", "slab": {"atoms": 80, "thickness_A": 11.3, "surface_cell": {"a": 6.51, "b": 13.43, "gamma": 97.0}}}, "values": {"surface_energy_J_per_m2": 3.57, "work_function_eV": 3.95, "tensile_surface_stress_averaged_over_directions_N_per_m": -0.8, "outer_atoms_move_out_from_slab_middle_A": {"C": -0.15}}, "ground_state": {"method": "r²SCAN", "program": "dft", "energy_above_hull_meV_per_atom": 7, "magnetic_order": "none"}, "notes_on_the_results": {"notes": ["Another cut of this face gives 3.88 J/m², as the mean of its two sides."]}, "run_times": {"this_property": ["The learned potential PET-OMat, first guess at the structure, which DFT may not use (10 atoms): 8 s on 4 vCPUs (Intel Xeon).", "The learned potential PET-OMat, screening and relaxations of candidate slabs, 3 runs (at most 112 atoms): from 29 s (1 face) to 1.7 min (14 faces) on 16 vCPUs, summing to 3.1 min.", "r²SCAN relaxation in a fixed cell (50 atoms, 36 k-points, cell with vacuum, 6 steps): 6 s on one H100 GPU.", "r²SCAN relaxation in a fixed cell, 3 runs (cell with vacuum): from 24 s (20 atoms, 84 k-points, 5 steps) to 2.4 min (80 atoms, 18 k-points, 6 steps) on 16 vCPUs (AMD EPYC), summing to 4.5 min.", "r²SCAN single point, 2 runs: 6.4 min (10 atoms, 1,972 k-points) and 11 min (50 atoms, 68 k-points, cell with vacuum) on 4 vCPUs (Intel Xeon).", "r²SCAN single point, 6 runs: from 34 s (20 atoms, 170 k-points, cell with vacuum) to 3.0 min (80 atoms, 45 k-points, cell with vacuum) on 16 vCPUs, summing to 8.8 min.", "Together these used 5.5 vCPU-hours and 6 s of an H100.", "These runs were for 4 cuts of its faces together."]}}